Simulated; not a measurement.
{"formula": "LiNbO3", "space_group": "R3c", "property": "band gap", "method": {"name": "HSE06, without phonons or spin–orbit coupling, but for the values that name the coupling", "program": "dft"}, "notes": ["HSE06's band edges were sought on its k-mesh, at points where the ground state's bands lie at or near their edges, and where its own levels pointed to a narrower gap. So a place that symmetry doesn't fix is usually taken from those bands, and is only rough.", "Coordinates of k are in the reciprocal axes of the conventional cell."], "values": {"band_gap_eV": 5.03, "gap_type": "indirect", "valence_top_at": "near k = (0, 0, 0.43)", "conduction_bottom_at": "near k = (0.23, 0.38, 1)", "least_direct_gap_eV": 5.1, "least_direct_gap_at": "Γ", "band_gap_with_spin_orbit_eV": 4.99}, "measured": ["The measured optical gap is 3.95 eV, taking the gap as indirect, at an unstated temperature, by optical absorption, on a near-stoichiometric single crystal, taken here to be of the form with space group R3c (Bhatt et al., Physica Status Solidi A, 2012).", "A measured optical gap includes the effect of vibrations, which usually narrow it, by as much as 1 eV in the widest gaps. The exciton's binding lowers it too, and only some calculations include that. It can lie above a calculated one where the gap is indirect or forbidden, or where it is read from a Tauc plot, which depends on the kind of transition that is assumed.", "Measured: band gap 4.2 eV (trigonal, single crystal).", "Measured: optical gap 3.78 eV (single crystal, indirect, non-reduced crystal, optical absorption).", "Measured: optical gap 3.85 eV (single crystal, congruent composition, absorption edge at 322 nm).", "Measured: smallest direct gap 3.9 eV (single crystal, 298 K, direct transition).", "Measured: smallest direct gap 3.8 eV (single crystal, optical absorption).", "Measured: smallest direct gap 4.12 eV (optical absorption)."], "structure": {"cell": {"a": 5.138, "c": 13.885}, "sites": [["Li", "6a", 0, 0, 0], ["Nb", "6a", 0, 0, 0.218], ["O", "18b", 0.0448, 0.3436, 0.281]], "relaxed_in": "r²SCAN", "starting_structure": "a calculated one from the Materials Project"}, "ground_state": {"method": "r²SCAN", "program": "dft", "energy_above_hull_meV_per_atom": 0, "band_gap_eV": 4.0, "magnetic_order": "none"}, "notes_on_the_results": {"notes": ["The gap with spin–orbit coupling is HSE06's, less the 0.04 eV that the coupling takes from the gap in r²SCAN on this structure.", "The remaining notes are on the crystal's structure and ground state.", "The crystal's relaxation began in space group P1 with 50 atoms in the primitive cell, and ended within 0.03 Å of the higher symmetry of space group R3c."], "on_the_method": {"known_error": "In our tests on 35 oxides of early transition metals to which it gave over 4 eV, HSE06's gap was always wider than the measured one, mostly an edge of absorption, by 1.0 eV on average."}}, "run_times": {"this_property": ["HSE06 single point with band energies (10 atoms, 4×4×4 k-mesh, bands at 5 k-points): 29 s on 16 vCPUs (Intel Xeon).", "r²SCAN+SOC single point with band energies (10 atoms, 108 k-points, with a search for the band edges over many further k-points): 10 s on 16 vCPUs (AMD EPYC).", "Together these used 10 vCPU-minutes.", "Of these, the runs added for a study of the band edges with spin–orbit coupling (methods run: r²SCAN+SOC) used 2.7 vCPU-minutes.", "A calculation may also rest on runs that weren't added for it."]}}